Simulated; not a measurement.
{"formula": "La5Pt2O12", "space_group": "C2/m", "property": "orbital make-up of the electronic states", "method": {"name": "r²SCAN, with Löwdin's projections of the states", "program": "our DFT code", "known_error": "In our tests on 61 crystals, our DFT code and VASP agreed within 0.05 eV on a centre and 1 point on a share nine times in ten, but another choice of orbitals often changes a share by 10 to 60% of itself, and typically moves a centre by 0.1 eV, or by 0.3 for an early metal's d and 0.7 for a metal's p."}, "notes": ["Our DFT code projects the states on free atoms' orbitals, made orthogonal by Löwdin's method, and our own script averages over energy, so counts and shares are approximate.", "A shell's centre is the mean energy of the middle 80% of its filled states, over all its element's atoms, and its marks are the means around their 10% and 90% points. Its count includes its share of the bonds, so a formally empty shell has one too.", "What a shell has below the lowest energy that is counted, as in the 2s bands of N, O and F, is left out, so its count can be short.", "Energies are from the Fermi level, and states are counted down to −12 eV. A shell may have gaps between its marks, so its centre is a mean and needn't be a level. Weight in a distant band can pull a mark far out, and the centre too.", "Densities of states are of both spins, and are converged to about 5%, except beside narrow peaks and in dips. Those at the Fermi level are averaged over about 0.1 eV, so beside a steep edge they take in its tail.", "The rest of the states lies in shells that aren't named, such as most elements' outer s, or in no orbital, as between the atoms. Most metals' empty p shells aren't projected on, so their neighbours' counts and shares take in part of that weight.", "The d shell of La is wide enough to take in part of the neighbours' states, so its weight in the filled states and at the Fermi level can be too high.", "The f shell of La is empty in the free atom, so its count is mixed in from other states, and its weight in the filled states and at the Fermi level depends much on the projection.", "These states are calculated without spin–orbit coupling, which would split Pt 5d.", "The remaining notes are on the crystal's structure and ground state.", "Without a U, r²SCAN can turn an insulating oxide or halide with moments into a metal.", "r²SCAN can give a metal moments that are too large, or that the real one lacks, and can choose the wrong order."], "caution": "The crystal's structure or ground state is in some doubt; see the notes after the results.", "values": {"filled_shells": {"La 5d": {"electrons_per_atom": 1.1, "centre_eV": -2.49, "lower_mark_eV": -5.0, "upper_mark_eV": -1.2}, "La 4f": {"electrons_per_atom": 0.2, "centre_eV": -1.63, "lower_mark_eV": -3.5, "upper_mark_eV": -0.7}, "Pt 5d": {"electrons_per_atom": 7.5, "centre_eV": -4.19, "lower_mark_eV": -6.8, "upper_mark_eV": -0.6}, "O 2p": {"electrons_per_atom": 4.8, "centre_eV": -2.5, "lower_mark_eV": -5.7, "upper_mark_eV": -0.9}}, "states_at_the_fermi_level_per_eV_per_atom": 0.3, "mean_states_per_eV_per_atom_in_ranges_from_the_fermi_level": {"−1.5 to 0 eV": 0.77, "−0.3 to 0 eV": 0.4, "0 to 0.3 eV": 0.18, "0 to 1.5 eV": 0.036}, "shares_at_the_fermi_level_percent": {"O 2p": 55, "Pt 5d": 37, "La 5d": 3, "La 4f": 1, "the rest": 3}, "states_at_the_fermi_level_per_eV_per_atom_of_its_element": {"La 5d": 0.039, "La 4f": 0.012, "Pt 5d": 1.07, "O 2p": 0.27}}, "structure": {"cell": {"a": 13.006, "b": 6.159, "c": 7.675, "beta": 107.09}, "sites": [["La", "2a", 0, 0, 0], ["La", "4i", 0.3049, 0, 0.1425], ["La", "4i", 0.3043, 0, 0.6627], ["Pt", "4h", 0, 0.2467, 0.5], ["O", "4i", 0.0001, 0, 0.3329], ["O", "4i", 0.4992, 0, 0.6687], ["O", "8j", 0.153, 0.2472, 0.0763], ["O", "8j", 0.1606, 0.2602, 0.5805]], "relaxed_in": "r²SCAN", "starting_structure": "a calculated one from the Alexandria database"}, "ground_state": {"method": "r²SCAN", "program": "our DFT code", "energy_above_hull_meV_per_atom": 0, "magnetic_order": "ferromagnetic", "kind_of_order_is_decided_in_this_method": false}, "notes_on_the_results": {"notes": ["Within 1.5 eV of the Fermi level the density of states, per eV and atom and averaged over about 0.1 eV, is highest (1.55) at −1.15 eV. Within 1.5 eV of the Fermi level it is lowest (0.000) at +1.15 eV.", "The remaining notes are on the crystal's structure and ground state.", "The magnetic order is undecided, since the lowest states are too close to rank with confidence.", "Spin–orbit coupling takes the ground state's density of states at the Fermi level from 0.30 to 0.42 per eV per atom."]}, "run_times": {"this_property": ["Our DFT code, r²SCAN single point with density of states (19 atoms, 245 k-points, 1,296-point k-mesh for the density of states, spin-polarised): 2.7 min on 16 vCPUs (AMD EPYC)."]}}